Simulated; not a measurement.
{"formula": "Cd2Ru2O7", "space_group": "Fd-3m", "property": "magnetic ordering temperature, exchange couplings and magnons", "method": {"name": "r²SCAN linear response, with a classical Monte Carlo", "program": "The DFT code and UppASD 6.0.2"}, "notes": ["The spins are turned slightly, with all the electrons free to relax, and the energy is mapped on E = −Σ J e·e over pairs of unit vectors, so a positive J favours parallel spins.", "The magnons are from linear spin-wave theory without anisotropy.", "The Curie–Weiss temperature is much rougher than an ordering temperature, and can have the wrong sign where couplings compete.", "A coupling's neighbours are the number of such pairs that an atom of its first site has, on average.", "With the same couplings, quantum spins S would have mean-field and Curie–Weiss temperatures (S + 1)/S times as large as these classical ones.", "An element's sites are numbered as they come in the structure.", "The remaining notes are on the crystal's structure and ground state.", "r²SCAN can choose the wrong magnetic order, or give one to a crystal that really has none."], "caution": "Some of these results are doubtful; see the notes after them.", "structure": {"origin_choice": 2, "cell": {"a": 10.135}, "sites": [["Cd", "16c", 0, 0, 0], ["Ru", "16d", 0.5, 0.5, 0.5], ["O", "8a", 0.125, 0.125, 0.125], ["O", "48f", 0.4301, 0.125, 0.125]], "relaxed_in": "r²SCAN", "starting_structure": "a calculated one from the Materials Project"}, "values": {"neel_temperature_K": null, "mean_field_temperature_K": 183, "curie_weiss_temperature_K": -501, "model_keeps_the_order": true, "magnon_bandwidth_meV": 110, "fastest_magnon_speed_km_per_s": 34, "slowest_magnon_speed_km_per_s": 25, "mean_spins_with_what_they_induce_μB": {"Ru": 2.51}, "chief_couplings": [{"pair": "Ru–Ru", "distance_Å": 3.58, "neighbours": 2, "spins": "opposed", "J_meV": -44.3}, {"pair": "Ru–Ru", "distance_Å": 3.58, "neighbours": 2, "spins": "opposed", "J_meV": -16.3}, {"pair": "Ru–Ru", "distance_Å": 3.58, "neighbours": 2, "spins": "parallel", "J_meV": -3.8}, {"pair": "Ru–Ru", "distance_Å": 6.21, "neighbours": 2, "spins": "parallel", "J_meV": 1.9}, {"pair": "Ru–Ru", "distance_Å": 6.21, "neighbours": 4, "spins": "parallel", "J_meV": 1.0}, {"pair": "Ru–Ru", "distance_Å": 6.21, "neighbours": 6, "spins": "67% opposed", "J_meV": 0.3}, {"pair": "Ru–Ru", "distance_Å": 8.01, "neighbours": 12, "spins": "67% opposed", "J_meV": {"from": -0.6, "to": -0.3}}]}, "measured": ["The measured Néel temperature is about 85 K, from the specific heat (quoted by Huebsch et al., arXiv:2202.00277, 2022)."], "ground_state": {"method": "r²SCAN", "program": "dft", "energy_above_hull_meV_per_atom": 0, "magnetic_order": "antiferromagnetic"}, "notes_on_the_results": {"notes": ["In this calculation it is an insulator, with a gap of 0.51 eV. That is judged on a k-mesh, between whose points so narrow a gap may close. The moment on O2 (0.17 μB) counts as induced, and not as a spin. Induced moments are by Hirshfeld's partitioning.", "All of one atom's couplings add up to: Ru +122 meV. In such a sum each counts as positive where it favours this order. The model fades them out between 7 and 14 Å, and each sum is of the faded ones, though the chief couplings are given whole. Pairs that the crystal's symmetry relates have different couplings in this order, which no Heisenberg model on a rigid lattice would give. The couplings are therefore averaged for all but the magnons, and then add up to: Ru +47.4 meV. In the model, parallel spins lie 88 meV per spin above this order, with the structure held.", "This order isn't quite stable in the model, but cooling it in UppASD finds nothing that is lower by a thousandth of its energy.", "In a classical Monte Carlo (UppASD) it orders at 21 K, against 183 K in mean field. Many other orders have almost the same energy, and the order in which the simulated sample began may only be frozen in, so the Monte Carlo's figure is an upper bound.", "The response is on a k-mesh of 64 points, with a smearing of 0.05 eV.", "The remaining notes are on the crystal's structure and ground state.", "In its magnetic order, a distortion shifts atoms by up to 0.06 Å, which is averaged out in the structure that is given.", "Without a U, the gap in r²SCAN of a compound with moments on an open d shell can be several times too narrow.", "The ground state leaves out spin–orbit coupling, which is strong on Ru, and can change or remove the moments, and with them the order and any gap."]}, "run_times": {"this_property": ["r²SCAN single point (44 atoms, 36 k-points, spin-polarised, light settings): 17 s on 16 vCPUs (AMD EPYC).", "r²SCAN single point with exchange couplings (44 atoms, 64 k-points, spin-polarised): 19 min on 16 vCPUs (Intel Xeon).", "UppASD, classical Heisenberg Monte Carlo temperature scan with the model's ground state and spin waves (8 spins and 744 couplings per cell, supercells of some thousands of spins): 5.5 min on 2 vCPUs (Intel Xeon).", "Together these used 5.3 vCPU-hours."]}}